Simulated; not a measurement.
{"formula": "La2RhAl3", "space_group": "P6_3/mmc", "property": "plasma frequency and Fermi velocity", "method": {"name": "r²SCAN", "program": "The DFT code and BoltzTraP2 26.3.1", "known_error": "In our tests on 28 metals, its plasma frequencies missed the measured ones by 13% in the median and were mostly too high, most of all in the magnets Fe and FeSn, at 1.7 and 2.6 times the measured."}, "notes": ["BoltzTraP2 interpolated the bands from 448 irreducible k-points. The sums over the Fermi surface are at 300 K, without spin–orbit coupling. The plasma frequency is Drude's, unscreened. All electrons are taken to have one mean free path λ, which isn't calculated. Correlations that make electrons heavier are left out."], "values": {"plasma_frequency_eV": 2.92, "rms_fermi_velocity_1e5_m_per_s": 3.21, "resistivity_times_mean_free_path_1e-16_ohm_m2": 20.3, "lowest_plasma_frequency_eV": 2.81, "highest_plasma_frequency_eV": 3.13, "resistivity_times_mean_free_path_along_best_axis_1e-16_ohm_m2": 16.2, "resistivity_times_mean_free_path_along_worst_axis_1e-16_ohm_m2": 23.3}, "structure": {"cell": {"a": 5.802, "c": 8.734}, "sites": [["La", "4f", "1/3", "2/3", 0.0584], ["Rh", "2a", 0, 0, 0], ["Al", "6h", 0.8444, 0.6888, 0.25]], "relaxed_in": "r²SCAN", "starting_structure": "a calculated one from the Alexandria database"}, "ground_state": {"method": "r²SCAN", "program": "dft", "energy_above_hull_meV_per_atom": 28, "magnetic_order": "none"}, "notes_on_the_results": {"notes": ["The plasma frequency is 2.81 eV in the ab plane and 3.13 along c, with a root mean square of 2.92. On their own k-mesh, these sums have 0.67 states per eV and atom at the Fermi level.", "The resistivity times λ is 23.3 × 10⁻¹⁶ Ω m² in the ab plane and 16.2 along c, with a harmonic mean of 20.3."]}, "run_times": {"this_property": ["r²SCAN single point with band energies (12 atoms, 245 k-points, bands at 40 k-points): 21 s on 4 vCPUs (AMD EPYC).", "r²SCAN single point with band energies, 6 runs (12 atoms, 245 k-points): from 8 s (bands at 180 k-points) to 21 s (bands at 320 k-points) on 16 vCPUs (AMD EPYC), summing to 85 s.", "BoltzTraP2, band interpolation and Boltzmann transport, 4 runs (12 atoms): from 4 s (7 bands, 40 irreducible k-points) to 5 s (7 bands, 448 irreducible k-points) on 4 vCPUs (AMD EPYC), summing to 18 s.", "Together these used 25 vCPU-minutes."]}}